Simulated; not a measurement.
{"formula": "C12H12AuClF6N3P", "space_group": "P-1", "property": "Bader charges", "method": {"name": "r²SCAN+rVV10, with Bader's analysis of the density", "program": "our DFT code", "known_error": "In our tests on over 100 crystals, our DFT code's and VASP's mean charges of an element differed by 0.01 e in the median, and by about 0.3 e at most, in perchlorates, where our DFT code's match a calculation with all the electrons."}, "notes": ["Sites are numbered by element in the order of the structure's list, and are given only where an element's atoms differ by 0.05 e or more.", "A Bader charge is not an oxidation state: in a salt it's usually smaller, and in an alloy it also counts how the atoms share the space.", "Our own script averages the atoms' charges, and gives any maximum of the density on a bond between two like atoms of a non-metal or metalloid to those atoms.", "The values leave out spin–orbit coupling.", "The remaining notes are on the crystal's structure and ground state.", "In a crystal of molecules, the gap in r²SCAN+rVV10 was typically 35 to 45% narrower than by G₀W₀ in our tests."], "structure": {"cell": {"a": 7.003, "b": 9.038, "c": 12.979, "alpha": 105.84, "beta": 99.4, "gamma": 103.82}, "sites": [["N", "2i", 0.0635, 0.2601, 0.4488], ["N", "2i", 0.2287, 0.5159, 0.6293], ["N", "2i", 0.2331, 0.3777, 0.3086], ["H", "2i", 0.0473, 0.9595, 0.6805], ["H", "2i", 0.0512, 0.8592, 0.4475], ["H", "2i", 0.03, 0.2734, 0.7637], ["H", "2i", 0.0734, -0.0014, 0.1365], ["H", "2i", 0.1428, 0.537, 0.9157], ["H", "2i", 0.2142, 0.1722, 0.5656], ["H", "2i", 0.2013, 0.1411, 0.0101], ["H", "2i", 0.2162, 0.0912, 0.3821], ["H", "2i", 0.3082, 0.7869, 0.8772], ["H", "2i", 0.337, 0.4426, 0.0802], ["H", "2i", 0.3519, 0.7638, 0.6869], ["H", "2i", 0.3548, 0.587, 0.2762], ["Au", "2i", 0.2443, 0.4773, 0.47], ["C", "2i", 0.0901, 0.2258, 0.5527], ["C", "2i", 0.0937, 0.1406, 0.3566], ["C", "2i", 0.1047, 0.3836, 0.7503], ["C", "2i", 0.134, 0.1284, 0.1636], ["C", "2i", 0.1388, 0.3775, 0.6474], ["C", "2i", 0.15, 0.2151, 0.2722], ["C", "2i", 0.1661, 0.5306, 0.8343], ["C", "2i", 0.2032, 0.2083, 0.0935], ["C", "2i", 0.2575, 0.6704, 0.8135], ["C", "2i", 0.2811, 0.3754, 0.132], ["C", "2i", 0.2846, 0.6597, 0.709], ["C", "2i", 0.2936, 0.4576, 0.2407], ["P", "2i", 0.4693, 0.8443, 0.1517], ["Cl", "2i", 0.4128, 0.7438, 0.486], ["F", "2i", 0.2491, 0.7254, 0.1431], ["F", "2i", 0.3103, 0.0377, 0.8405], ["F", "2i", 0.3662, 0.9084, 0.059], ["F", "2i", 0.4258, 0.2188, 0.755], ["F", "2i", 0.434, 0.9845, 0.2476], ["F", "2i", 0.4947, 0.2976, 0.9433]], "relaxed_in": "r²SCAN+rVV10", "starting_structure": "a measured one from the Crystallography Open Database"}, "values": {"mean_charges_e": {"N": -1.16, "H": 0.11, "Au": 0.93, "C": 0.22, "P": 4.0, "Cl": -0.51, "F": -0.83}, "charges_of_unlike_sites_e": {"N1": -0.95, "N2": -1.27, "N3": -1.27, "H1": 0.09, "H2": 0.07, "H3": 0.1, "H4": 0.1, "H5": 0.1, "H6": 0.08, "H7": 0.11, "H8": 0.08, "H9": 0.15, "H10": 0.13, "H11": 0.17, "H12": 0.17, "C1": 0.35, "C2": 0.34, "C3": 0.04, "C4": 0.04, "C5": 0.47, "C6": 0.48, "C7": -0.01, "C8": 0.0, "C9": 0.01, "C10": 0.02, "C11": 0.47, "C12": 0.47}, "mean_basin_volumes_Å3": {"N": 11.3, "H": 6.0, "Au": 18.4, "C": 9.6, "P": 2.1, "Cl": 30.6, "F": 14.8}}, "ground_state": {"method": "r²SCAN+rVV10", "program": "our DFT code", "energy_above_hull_meV_per_atom": 240, "magnetic_order": "none"}, "notes_on_the_results": {"notes": ["The basins leave out 3% of the cell, where the density is under 0.001 electrons per bohr³.", "The remaining notes are on the crystal's structure and ground state.", "Its volume ends 6% smaller than in the measured structure from which it began. The calculation leaves out thermal and zero-point expansion."]}, "run_times": {"this_property": ["Our DFT code, r²SCAN+rVV10 single point with Bader charges (72 atoms, 72 k-points): 2.2 min on 16 vCPUs (Intel Xeon)."]}}